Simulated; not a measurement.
{"formula": "SrTe2F10", "space_group": "C2/c", "property": "Seebeck coefficient against doping and temperature", "of": {"carriers": "holes"}, "method": {"name": "Boltzmann equation at a constant relaxation time, on r²SCAN's bands with spin–orbit coupling and without rVV10", "program": "The DFT code and BoltzTraP2 26.3.1", "known_error": "In our only tests with gaps over 1 eV in r²SCAN, on three oxides and TiCoSb, whose gaps reach 2.2 eV, it fell short of all 14 measured coefficients, typically by a third."}, "notes": ["BoltzTraP2 interpolated the bands from 236 k-points that symmetry leaves distinct, and misses further points near the edges by about 2 meV.", "Each mass is that of one parabolic band with as many holes and the same conductivity or Seebeck coefficient.", "While one sign of carrier conducts, the coefficient depends on how the relaxation time changes with energy, and not on its length. The second set of values has scattering in proportion to the density of states, which in doped crystals missed measurements by more, nearly always falling short, and sometimes had the wrong sign.", "Doping only moves the Fermi level in the static crystal's bands, which is crude at 10²¹ per cm³. Phonon drag and polarons are left out, and whether the crystal can be so doped or so heated isn't calculated.", "The remaining notes are on the crystal's structure and ground state.", "The gap of a halide in r²SCAN+rVV10 is typically 25 to 35% too narrow, by our tests."], "caution": "Some of these results are doubtful; see the notes after them.", "structure": {"cell": {"a": 16.938, "b": 4.642, "c": 9.758, "beta": 110.91}, "sites": [["Sr", "4e", 0, 0.0509, 0.25], ["Te", "8f", 0.1578, 0.4648, 0.5598], ["F", "8f", 0.0587, 0.251, 0.5502], ["F", "8f", 0.0692, 0.4181, 0.8636], ["F", "8f", 0.1055, 0.2657, 0.1567], ["F", "8f", 0.1653, 0.1006, 0.4532], ["F", "8f", 0.2019, 0.2629, 0.7459]], "relaxed_in": "r²SCAN+rVV10", "starting_structure": "a calculated one from the Open Quantum Materials Database"}, "values": {"net_doping_per_cm3": [1e+18, 1e+19, 1e+20, 1e+21], "seebeck_coefficient_microvolt_per_K": {"300 K": [716, 518, 323, 150], "600 K": [795, 597, 399, 204], "900 K": [824, 625, 427, 228]}, "seebeck_coefficient_with_scattering_by_density_of_states_microvolt_per_K": {"300 K": [639, 441, 248, 90], "600 K": [753, 555, 358, 177], "900 K": [809, 611, 413, 222]}, "seebeck_coefficient_by_axis_microvolt_per_K": {"best conducting": {"300 K": [730, 532, 337, 164], "600 K": [803, 605, 406, 209], "900 K": [822, 624, 425, 224]}, "second": {"300 K": [690, 491, 295, 111], "600 K": [774, 575, 378, 188], "900 K": [833, 634, 437, 245]}, "third": {"300 K": [650, 452, 254, 65], "600 K": [733, 534, 337, 148], "900 K": [804, 606, 409, 223]}}, "conductivity_over_relaxation_time_1e18_per_ohm_m_s": {"300 K": [0.0097, 0.097, 0.96, 8.5], "600 K": [0.0073, 0.073, 0.73, 6.8], "900 K": [0.006, 0.059, 0.59, 5.6]}, "conductivity_over_relaxation_time_by_axis_1e18_per_ohm_m_s": {"best conducting": {"300 K": [0.02, 0.2, 2.0, 19], "600 K": [0.017, 0.17, 1.7, 16], "900 K": [0.014, 0.14, 1.4, 13]}, "second": {"300 K": [0.0071, 0.071, 0.69, 5.3], "600 K": [0.0042, 0.042, 0.42, 3.6], "900 K": [0.0033, 0.033, 0.33, 3.1]}, "third": {"300 K": [0.0016, 0.016, 0.15, 0.85], "600 K": [0.00068, 0.0068, 0.066, 0.49], "900 K": [0.00045, 0.0045, 0.044, 0.38]}}, "fermi_level_below_the_valence_band_top_eV": {"300 K": [-0.15, -0.09, -0.03, 0.05], "600 K": [-0.36, -0.24, -0.12, 0.01], "900 K": [-0.59, -0.42, -0.24, -0.05]}, "conductivity_mass_in_electron_masses": {"300 K": [2.9, 2.9, 2.9, 3.3], "600 K": [3.8, 3.8, 3.9, 4.2], "900 K": [4.7, 4.7, 4.8, 5.0]}, "seebeck_mass_in_electron_masses": {"300 K": [5.6, 5.6, 5.7, 6.1], "600 K": [5.2, 5.2, 5.2, 5.0], "900 K": [4.3, 4.3, 4.3, 4.1]}, "highest_power_factor_over_relaxation_time_1e10_W_per_m_K2_s": {"300 K": 19, "600 K": 28, "900 K": 29}, "doping_at_that_power_factor_per_cm3": {"300 K": 1e+21, "600 K": 1e+21, "900 K": 1e+21}, "seebeck_coefficient_at_that_power_factor_microvolt_per_K": {"300 K": 150, "600 K": 204, "900 K": 228}, "gap_of_these_bands_eV": 5.54}, "ground_state": {"method": "r²SCAN+rVV10", "program": "dft", "energy_above_hull_meV_per_atom": 0, "magnetic_order": "none"}, "notes_on_the_results": {"notes": ["The bands have a gap of 5.54 eV, against a gap of 5.63 eV without spin–orbit coupling.", "Within 0.3 eV of their top, the valence bands have maxima at a point near k = (0, 0.31, 0) (2 valleys), at a point near k = (0.99, 0.32, −0.5) (2 valleys, 0.08 eV lower) and at a point near k = (0.01, 0.46, −0.5) (2 valleys, 0.28 eV lower). Here k is in the reciprocal axes of the conventional cell. Valleys with a barrier of under 15 meV between them count as one.", "The values without an axis are for grains of all orientations side by side. In so low a symmetry the axes are the conductivity's principal ones, which are found anew at each doping and temperature. It can conduct under 5% as well along the third as it does at best, so the coefficient there is of little use.", "The highest power factor is sought among the dopings of 10¹⁷ to 10²¹ per cm³ that give the coefficient the carriers' own sign, and leave the Fermi level within 0.5 eV of the gap. At 300, 600 and 900 K it is still rising at one of those limits."]}, "run_times": {"this_property": ["r²SCAN single point (26 atoms, 36 k-points): 19 s on 4 vCPUs (AMD EPYC).", "r²SCAN single point (26 atoms, 108 k-points): 11 s on 16 vCPUs (AMD EPYC).", "r²SCAN single point with band energies, 3 runs (26 atoms, 36 k-points): from 8 s (bands at 15 k-points) to 17 s (bands at 33 k-points) on 16 vCPUs (AMD EPYC), summing to 38 s.", "r²SCAN+SOC single point with band energies, 4 runs (26 atoms, 36 k-points): from 59 s (bands at 35 k-points) to 3.2 min (bands at 98 k-points) on 16 vCPUs (Intel Xeon), summing to 7.5 min.", "BoltzTraP2, band interpolation and Boltzmann transport (26 atoms, 10 bands, 236 irreducible k-points): 4 s on 4 vCPUs (AMD EPYC).", "BoltzTraP2, band interpolation and search for valleys (26 atoms, 10 bands, 236 irreducible k-points): 3 s on 4 vCPUs (AMD EPYC).", "Together these used 2.3 vCPU-hours."]}}